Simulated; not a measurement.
{"formula": "Na2Zn2Si2O7", "space_group": "Ama2", "property": "Bader charges", "method": {"name": "r²SCAN, with Bader's analysis of the density", "program": "our DFT code", "known_error": "In our tests on over 100 crystals, our DFT code's and VASP's mean charges of an element differed by 0.01 e in the median, and by about 0.3 e at most, in perchlorates, where our DFT code's match a calculation with all the electrons."}, "notes": ["Sites are numbered by element in the order of the structure's list, and are given only where an element's atoms differ by 0.05 e or more.", "A Bader charge is not an oxidation state: in a salt it's usually smaller, and in an alloy it also counts how the atoms share the space.", "Our own script averages the atoms' charges, and gives any maximum of the density on a bond between two like atoms of a non-metal or metalloid to those atoms.", "The remaining notes are on the crystal's structure and ground state.", "The gap in r²SCAN is typically 20 to 30% too narrow, by our tests."], "structure": {"cell": {"a": 13.634, "b": 9.2, "c": 5.089}, "sites": [["Na", "4a", 0, 0, 0], ["Na", "4b", 0.25, 0.0361, 0.0139], ["Zn", "8c", 0.0801, 0.2141, 0.5474], ["Si", "8c", 0.1403, 0.3787, 0.0407], ["O", "4b", 0.25, 0.312, 0.1173], ["O", "8c", 0.0625, 0.2636, 0.1735], ["O", "8c", 0.1271, 0.3875, 0.7266], ["O", "8c", 0.1285, 0.036, 0.6785]], "relaxed_in": "r²SCAN", "starting_structure": "a calculated one from the Materials Project"}, "values": {"mean_charges_e": {"Na": 0.89, "Zn": 1.33, "Si": 3.31, "O": -1.58}, "charges_of_unlike_sites_e": {"O1": -1.7, "O2": -1.54, "O3": -1.58, "O4": -1.57}, "mean_basin_volumes_Å3": {"Na": 8.6, "Zn": 11.2, "Si": 2.8, "O": 16.4}}, "ground_state": {"method": "r²SCAN", "program": "our DFT code", "energy_above_hull_meV_per_atom": 0, "magnetic_order": "none"}, "run_times": {"this_property": ["Our DFT code, r²SCAN single point with Bader charges (26 atoms, 120 k-points): 18 s on 16 vCPUs (AMD EPYC)."]}}